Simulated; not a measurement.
{"formula": "AuGeP2", "space_group": "I-42d", "property": "Mössbauer parameters", "of": {"nucleus": "197Au"}, "method": {"name": "r²SCAN", "program": "dft", "known_error": "Those of linear gold(I) were 11 to 38% too small, and those of square-planar gold(III) up to 1.9 mm/s off, most of all where the measured one is near zero."}, "notes": ["Spin–orbit coupling is left out, which can move the gradients at and beside Au. In our tests it moved some heavy elements' by next to nothing, and Bi's in Bi₂Se₃ by over half."], "structure": {"cell": {"a": 5.563, "c": 10.72}, "sites": [["Au", "4a", 0, 0, 0], ["Ge", "4b", 0, 0, 0.5], ["P", "8d", 0.2577, 0.25, 0.125]], "relaxed_in": "r²SCAN", "starting_structure": "a calculated one from the Alexandria database"}, "values": {"sites": {"Au": {"isomer_shift_mm_per_s": null, "quadrupole_splitting_mm_per_s": 0.85, "Vzz_1e21_V_per_m2": 8.04, "asymmetry": 0, "Vzz_axis": "along c"}}}, "ground_state": {"method": "r²SCAN", "program": "dft", "energy_above_hull_meV_per_atom": 133, "magnetic_order": "none"}, "notes_on_the_results": {"notes": ["The parameters are for atoms at rest. Velocities are for the γ ray of 77.3 keV. The splitting has the sign of eQVzz, for the ground level's tabulated quadrupole moment Q of +547 mb (Stone, IAEA, INDC(NDS)-0833, 2021).", "At Au the isomer shift comes out as +2.26 mm/s.", "By Löwdin's projections in the DFT code, Au's d orbitals hold 9.54 electrons, and dxy + dx²−y² − (dxz + dyz)/2 − dz² is −0.05, with z along the axis of Vzz. These counts move charge from anions to cations, so they compare only between sites with like neighbours, and to about 0.03 electron. A positive imbalance makes Vzz more positive, but uneven p orbitals, which aren't counted, often outweigh it.", "The isomer shift is against a source in Pt, from the density at the nucleus by a straight line that is fitted to the measured shifts of 12 sites. It misses those by nearly a fifth of their range, so the shift isn't given as a value."]}, "run_times": {"this_property": ["r²SCAN single point with electric field gradients (8 atoms, 15×15×15 k-mesh): 2.6 min on 4 vCPUs (Intel Xeon).", "r²SCAN single point with electric field gradients on a coarser k-mesh as a check (8 atoms, 1,152 k-points): 20 s on 4 vCPUs (Intel Xeon).", "r²SCAN single point (8 atoms, 600 k-points): 12 s on 4 vCPUs (AMD EPYC).", "Together these used 13 vCPU-minutes."]}}